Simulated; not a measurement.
{"material": "MoNi₃ on AlGaN₂(10-10)", "family": "contacts to nitride semiconductors", "design": {"semiconductor": "AlGaN2", "face": "(10-10)", "contact": "MoNi3"}, "name": "MoNi₃ on AlGaN₂(10-10)", "semiconductor": "AlGaN2", "semiconductor_face": "(10-10)", "contact": "MoNi3", "contact_structure": "relaxed from COD 1522820", "contact_space_group": "Pmmn", "spin": "none, so any magnetic order is left out", "terminating_element": null, "segregated_element": null, "method": "Periodic cells of alternating semiconductor and contact, each with two interfaces and its own orientation of the contact, which takes the strain. The learned potential PET-MAD chose each cell's endings and arrangement. Our DFT code then relaxed all but the semiconductor's middle in r²SCAN (PAW, 480 eV). A barrier joins r²SCAN's Fermi level to the bulk's HSE06 band edges through the electrostatic potential in that middle, with spin–orbit coupling in the valence edge. It is the named face's, and the interface energy is the mean of that face's and the opposite one's. The interface energy is against the bulk semiconductor and the strained contact, whose strain energy is the learned potential's, at the chemical potentials given, which are in the middle of any range that is left free, and against the pure element for any added atoms. That with no reservoir has each cell at the potentials that favour it least, of those that the two crystals allow with the difference between the two mixed elements held as given. A relaxation has settled once its forces are under 0.12 eV/Å and the next step promises under 0.03 eV, or once they are under 0.35 eV/Å and two steps have gained under 0.03 eV.", "check_against_measurements": {"summary": "This method failed its comparison with measurements on such contacts. Against published electron barriers of 13 contacts on GaN and AlN, it was 1.16 eV off (root mean square), though studies of n-type and p-type layers differ by more than that among themselves. Within one study, the difference between two contacts was 1.00 eV off, which is worse than the 0.42 eV of predicting none. AlGaN₂, BN, most compounds and interface energies are unchecked. That comparison came before the search was made to favour stoichiometric faces, and a rerun of most of its cases was still worse than predicting none. The calculated gaps of GaN and AlN are 3.15 and 5.61 eV, against a measured 3.43 (Liu et al., MRS Proceedings) and 6.02 (Physical Review B 82, 075208, 2010). So these values are this method's, and aren't known to be a real contact's.", "properties": {}}, "notes": ["this face is nonpolar, but the ordered crystal's two sides differ, so the barrier is one side's, and is rough, as the potential's slope in the semiconductor's middle is followed in a straight line to the face", "every interface is clean and at 0 K; the search lets the outer 3 to 4 Å of each crystal mix, which for a reactive metal can take up most or all of the contact, as that may be only 11 Å thick", "the search is short and can miss the lowest arrangement, and the barriers have no image lowering or band bending", "the k-mesh is shifted to leave out the zone's centre, so states at a band's very edge aren't sampled; a negative barrier means that the Fermi level lies in the band, and its size is rough", "VASP supplied the band edges' small steps from the k-mesh to the true extrema, and the spin–orbit shift", "the two mixed elements' chemical potentials differ as the energies of formation of AlN and GaN do, or as nearly as the contact allows", "in choosing the cells, any more or less N than a stoichiometric face has was priced at whichever end of the semiconductor's range of chemical potentials favours it least", "AlGaN₂ is an ordered crystal, which stands for the alloy with equal parts"], "electron_barrier_eV": 1.98, "hole_barrier_eV": 2.2, "hse06_band_gap_eV": 4.18, "interface_energy_J_per_m2": 1.97, "interface_energy_with_no_reservoir_J_per_m2": 1.99, "values_are": "means over the cells", "cells_without_a_result": 0, "barrier_standard_error_eV": 0.16, "barrier_standard_error_is": "from the 0.27 eV by which such a contact's cells usually scatter", "chemical_potentials_against_the_elements_eV": {"Al": -2.6, "Ga": -0.65, "N": -0.65, "Mo": -0.11, "Ni": -0.04}, "cells": [{"contact_face": "(001)", "contact_strains_percent": [2.5, -0.1], "area_angstrom2": 64.1, "formula": "Al36Ga40Mo18N76Ni55", "electron_barrier_eV": 2.03, "hole_barrier_eV": 2.15, "interface_energy_J_per_m2": 2.09, "rough_electron_barrier_at_the_opposite_face_eV": 1.61, "k_mesh": [6, 2, 1], "largest_force_eV_per_angstrom": 0.072, "relaxation_settled": true, "thickest_mixed_layer_angstrom": 0.0, "contact_atoms": 73, "contact_atoms_over_3.6_angstrom_from_the_semiconductors": 48, "structure_from_the_learned_potential": {"lattice_angstrom": [[0.0, 5.098, 0.0], [-12.582, 0.0, 0.0], [-4.413, -2.451, 39.762]], "species": ["Mo", "Mo", "Mo", "Ni", "Ni", "Ni", "Ni", "Ni", "Ni", "Ni", "Ni", "Ni", "Ni", "Ni", "Ni", "Ni", "Ni", "Ni", "Ni", "Ni", "Ni", "Mo", "Mo", "Mo", "Ga", "Ni", "Ga", "N", "Ga", "N", "Ga", "N", "N", "N", "N", "Al", "Al", "N", "N", "Al", "Al", "Ga", "N", "Ga", "Ga", "N", "N", "N", "Ga", "N", "Al", "N", "N", "Al", "Al", "Al", "N", "N", "N", "N", "N", "Ga", "Ga", "Ga", "Ga", "Al", "N", "Al", "N", "Al", "N", "Al", "N", "Ga", "N", "Ga", "N", "Ga", "N", "Ga", "N", "Al", "N", "Al", "N", "Al", "N", "Al", "N", "Ga", "N", "Ga", "N", "Ga", "N", "Ga", "N", "Al", "N", "Al", "N", "Al", "N", "Al", "N", "Ga", "N", "Ga", "N", "Ga", "N", "Ga", "N", "Al", "N", "Al", "N", "Al", "N", "Al", "N", "Ga", "N", "Ga", "N", "Ga", "N", "Ga", "N", "Al", "N", "Al", "N", "Al", "N", "Al", "N", "Ga", "N", "Ga", "N", "Ga", "N", "Ga", "N", "Al", "Al", "Al", "Al", "N", "N", "N", "N", "N", "Ga", "Ga", "N", "N", "N", "Ga", "Ga", "Al", "N", "Al", "Al", "Al", "N", "N", "N", "N", "N", "N", "N", "Ga", "Ga", "Ga", "Ga", "Mo", "Mo", "Mo", "Ni", "Ni", "Ni", "Ni", "Ni", "Ni", "Ni", "Ni", "Ni", "Ni", "Ni", "Ni", "Ni", "Ni", "Ni", "Ni", "Ni", "Ni", "Mo", "Mo", "Mo", "Mo", "Mo", "Mo", "Ni", "Ni", "Ni", "Ni", "Ni", "Ni", "Ni", "Ni", "Ni", "Ni", "Ni", "Ni", "Ni", "Ni", "Ni", "Ni", "Ni", "Ni", "Mo", "Mo", "Mo"], "cartesian_positions_angstrom": [[-6.041, 3.034, -17.784], [-10.232, 3.029, -17.674], [-1.873, 3.028, -17.764], [-6.03, 0.472, -17.75], [-10.253, 0.466, -17.638], [-1.866, 0.485, -17.733], [-12.381, 4.308, -17.132], [-12.364, 1.728, -17.1], [-8.136, 4.367, -16.94], [-8.142, 1.698, -16.934], [-3.927, 4.338, -17.018], [-3.925, 1.714, -17.002], [-6.025, 1.746, -15.701], [-6.034, 4.287, -15.652], [-10.163, 1.721, -15.509], [-10.114, 4.282, -15.456], [-1.858, 4.318, -15.548], [-1.843, 1.773, -15.554], [-12.159, 3.056, -15.177], [-4.115, 3.062, -15.011], [-7.972, 3.063, -14.963], [-12.241, 0.426, -14.856], [-4.146, 0.47, -14.59], [-7.922, 0.512, -14.389], [-6.122, 2.739, -13.423], [-1.702, 0.564, -13.396], [-9.556, 2.727, -13.331], [-6.226, 0.606, -13.347], [-2.984, 2.7, -13.118], [-9.228, 0.647, -13.122], [-0.193, 2.62, -13.088], [-12.452, 0.581, -12.981], [-3.436, 0.627, -12.871], [-6.25, 3.223, -11.53], [-9.484, 3.218, -11.472], [-6.26, 5.128, -11.464], [-9.437, 5.107, -11.351], [-3.122, 3.216, -11.282], [-0.023, 3.199, -11.291], [-12.567, 5.079, -11.221], [-3.177, 5.087, -11.155], [-7.846, 2.55, -10.58], [-7.837, 0.582, -10.519], [-4.75, 2.534, -10.469], [-10.992, 2.525, -10.446], [-10.976, 0.572, -10.412], [-4.781, 0.581, -10.396], [-1.567, 0.576, -10.353], [-1.578, 2.524, -10.348], [-7.86, 3.205, -8.738], [-7.85, 5.108, -8.669], [-4.733, 3.206, -8.655], [-11.0, 3.203, -8.644], [-4.754, 5.1, -8.589], [-10.987, 5.097, -8.591], [-1.57, 5.095, -8.539], [-1.573, 3.208, -8.571], [-9.41, 0.58, -7.733], [-6.316, 0.583, -7.715], [-3.167, 0.578, -7.704], [-12.562, 0.578, -7.698], [-9.41, 2.545, -7.743], [-6.312, 2.546, -7.74], [-3.171, 2.542, -7.701], [-12.562, 2.54, -7.694], [-6.297, 0.01, -5.894], [-6.296, 3.21, -5.926], [-3.15, 0.007, -5.882], [-3.15, 3.213, -5.901], [-12.576, 0.007, -5.878], [-12.578, 3.214, -5.898], [-9.428, 0.01, -5.901], [-9.432, 3.21, -5.929], [-7.864, 2.55, -4.994], [-7.864, 0.584, -4.994], [-4.718, 2.55, -4.994], [-4.718, 0.584, -4.994], [-1.573, 2.55, -4.994], [-1.573, 0.584, -4.994], [-11.009, 2.55, -4.994], [-11.009, 0.584, -4.994], [-4.718, 0.012, -3.178], [-4.718, 3.217, -3.178], [-1.573, 0.012, -3.178], [-1.573, 3.217, -3.178], [-11.009, 0.012, -3.178], [-11.009, 3.217, -3.178], [-7.864, 0.012, -3.178], [-7.864, 3.217, -3.178], [-6.291, 2.55, -2.27], [-6.291, 0.584, -2.27], [-3.145, 2.55, -2.27], [-3.145, 0.584, -2.27], [-12.582, 2.55, -2.27], [-12.582, 0.584, -2.27], [-9.436, 2.55, -2.27], [-9.436, 0.584, -2.27], [-3.145, 0.012, -0.454], [-3.145, 3.217, -0.454], [-12.582, 0.012, -0.454], [-12.582, 3.217, -0.454], [-9.436, 0.012, -0.454], [-9.436, 3.217, -0.454], [-6.291, 0.012, -0.454], [-6.291, 3.217, -0.454], [-4.718, 2.55, 0.454], [-4.718, 0.584, 0.454], [-1.573, 2.55, 0.454], [-1.573, 0.584, 0.454], [-11.009, 2.55, 0.454], [-11.009, 0.584, 0.454], [-7.864, 2.55, 0.454], [-7.864, 0.584, 0.454], [-1.573, 0.012, 2.27], [-1.573, 3.217, 2.27], [-11.009, 0.012, 2.27], [-11.009, 3.217, 2.27], [-7.864, 0.012, 2.27], [-7.864, 3.217, 2.27], [-4.718, 0.012, 2.27], [-4.718, 3.217, 2.27], [-3.145, 2.55, 3.178], [-3.145, 0.584, 3.178], [-12.582, 2.55, 3.178], [-12.582, 0.584, 3.178], [-9.436, 2.55, 3.178], [-9.436, 0.584, 3.178], [-6.291, 2.55, 3.178], [-6.291, 0.584, 3.178], [-12.582, 0.012, 4.994], [-12.582, 3.217, 4.994], [-9.436, 0.012, 4.994], [-9.436, 3.217, 4.994], [-6.291, 0.012, 4.994], [-6.291, 3.217, 4.994], [-3.145, 0.012, 4.994], [-3.145, 3.217, 4.994], [-1.574, 2.556, 5.907], [-1.574, 0.587, 5.923], [-11.007, 2.556, 5.907], [-11.009, 0.587, 5.923], [-7.865, 2.549, 5.885], [-7.869, 0.589, 5.884], [-4.716, 2.549, 5.886], [-4.713, 0.589, 5.885], [-4.709, 5.103, 7.676], [-7.871, 5.103, 7.675], [-1.581, 5.115, 7.739], [-10.999, 5.115, 7.739], [-4.714, 3.215, 7.705], [-7.867, 3.215, 7.704], [-1.58, 3.218, 7.748], [-11.002, 3.217, 7.748], [-6.291, 0.587, 8.528], [-6.29, 2.538, 8.586], [-0.0, 2.558, 8.63], [-3.172, 0.586, 8.648], [-9.409, 0.586, 8.646], [0.0, 0.593, 8.663], [-3.167, 2.551, 8.636], [-9.412, 2.551, 8.634], [-6.292, 5.089, 10.286], [-6.291, 3.226, 10.387], [0.002, 5.129, 10.466], [-3.266, 5.116, 10.459], [-9.311, 5.114, 10.455], [-0.001, 3.24, 10.471], [-9.382, 3.23, 10.464], [-3.196, 3.231, 10.466], [-10.943, 0.617, 11.305], [-1.635, 0.617, 11.31], [-7.724, 0.617, 11.326], [-4.858, 0.618, 11.32], [-10.99, 2.659, 11.38], [-1.591, 2.661, 11.389], [-7.818, 2.597, 11.445], [-4.76, 2.599, 11.443], [-6.274, 0.558, 13.058], [-1.983, 0.553, 13.262], [-10.576, 0.555, 13.254], [-6.28, 3.125, 13.359], [-2.067, 3.139, 13.595], [-10.482, 3.139, 13.579], [-4.146, 1.824, 13.928], [-8.408, 1.826, 13.932], [-4.156, 4.41, 13.927], [-8.402, 4.41, 13.926], [0.012, 1.829, 14.074], [0.011, 4.431, 14.086], [-6.276, 4.446, 15.346], [-6.278, 1.801, 15.347], [-2.076, 1.824, 15.544], [-10.481, 1.824, 15.525], [-2.074, 4.419, 15.557], [-10.482, 4.42, 15.536], [-4.176, 0.576, 16.117], [-8.376, 0.576, 16.122], [0.012, 0.577, 16.25], [-4.188, 3.126, 16.131], [-8.37, 3.129, 16.136], [0.011, 3.122, 16.28], [-10.464, 0.58, 17.667], [-2.082, 0.579, 17.696], [-6.278, 0.579, 17.549], [-10.448, 3.125, 17.675], [-2.101, 3.124, 17.71], [-6.28, 3.125, 17.555], [-8.358, 1.852, 18.357], [0.014, 1.852, 18.453], [-4.192, 1.847, 18.339], [-8.359, 4.399, 18.356], [0.014, 4.396, 18.452], [-4.193, 4.4, 18.336], [-10.462, 4.392, 19.83], [-2.08, 4.393, 19.88], [-6.272, 4.402, 19.77], [-10.463, 1.861, 19.827], [-2.082, 1.853, 19.88], [-6.273, 1.849, 19.772], [-8.362, 0.575, 20.546], [0.01, 0.575, 20.636], [-4.174, 0.569, 20.499], [-8.354, 3.128, 20.562], [0.015, 3.128, 20.647], [-4.185, 3.126, 20.52]]}, "structure_relaxed_in_r2scan": {"lattice_angstrom": [[0.0, 5.098, 0.0], [-12.582, 0.0, 0.0], [-4.523, -2.467, 39.746]], "species": ["Mo", "Mo", "Mo", "Ni", "Ni", "Ni", "Ni", "Ni", "Ni", "Ni", "Ni", "Ni", "Ni", "Ni", "Ni", "Ni", "Ni", "Ni", "Ni", "Ni", "Ni", "Mo", "Mo", "Mo", "Ga", "Ni", "Ga", "N", "Ga", "N", "Ga", "N", "N", "N", "N", "Al", "Al", "N", "N", "Al", "Al", "Ga", "N", "Ga", "Ga", "N", "N", "N", "Ga", "N", "Al", "N", "N", "Al", "Al", "Al", "N", "N", "N", "N", "N", "Ga", "Ga", "Ga", "Ga", "Al", "N", "Al", "N", "Al", "N", "Al", "N", "Ga", "N", "Ga", "N", "Ga", "N", "Ga", "N", "Al", "N", "Al", "N", "Al", "N", "Al", "N", "Ga", "N", "Ga", "N", "Ga", "N", "Ga", "N", "Al", "N", "Al", "N", "Al", "N", "Al", "N", "Ga", "N", "Ga", "N", "Ga", "N", "Ga", "N", "Al", "N", "Al", "N", "Al", "N", "Al", "N", "Ga", "N", "Ga", "N", "Ga", "N", "Ga", "N", "Al", "N", "Al", "N", "Al", "N", "Al", "N", "Ga", "N", "Ga", "N", "Ga", "N", "Ga", "N", "Al", "Al", "Al", "Al", "N", "N", "N", "N", "N", "Ga", "Ga", "N", "N", "N", "Ga", "Ga", "Al", "N", "Al", "Al", "Al", "N", "N", "N", "N", "N", "N", "N", "Ga", "Ga", "Ga", "Ga", "Mo", "Mo", "Mo", "Ni", "Ni", "Ni", "Ni", "Ni", "Ni", "Ni", "Ni", "Ni", "Ni", "Ni", "Ni", "Ni", "Ni", "Ni", "Ni", "Ni", "Ni", "Mo", "Mo", "Mo", "Mo", "Mo", "Mo", "Ni", "Ni", "Ni", "Ni", "Ni", "Ni", "Ni", "Ni", "Ni", "Ni", "Ni", "Ni", "Ni", "Ni", "Ni", "Ni", "Ni", "Ni", "Mo", "Mo", "Mo"], "cartesian_positions_angstrom": [[-5.939, 3.071, -17.751], [-10.136, 3.067, -17.727], [-1.756, 3.057, -17.819], [-5.936, 0.504, -17.699], [-10.138, 0.499, -17.658], [-1.755, 0.516, -17.742], [-12.26, 4.324, -17.113], [-12.251, 1.777, -17.092], [-8.031, 4.396, -16.934], [-8.035, 1.742, -16.93], [-3.822, 4.329, -17.078], [-3.823, 1.78, -17.066], [-5.926, 1.759, -15.641], [-5.948, 4.348, -15.572], [-10.095, 1.759, -15.576], [-10.048, 4.317, -15.512], [-1.738, 4.384, -15.621], [-1.736, 1.805, -15.614], [-12.053, 3.085, -15.096], [-4.007, 3.087, -15.02], [-7.953, 3.108, -14.911], [-12.144, 0.453, -14.833], [-3.878, 0.469, -14.75], [-7.946, 0.57, -14.357], [-6.122, 2.727, -13.426], [-1.664, 0.527, -13.507], [-9.652, 2.724, -13.381], [-6.425, 0.668, -13.22], [-2.985, 2.633, -13.101], [-9.357, 0.691, -13.141], [-0.219, 2.596, -13.07], [-12.444, 0.608, -12.945], [-3.432, 0.628, -12.904], [-6.266, 3.23, -11.521], [-9.513, 3.232, -11.49], [-6.301, 5.129, -11.432], [-9.473, 5.125, -11.388], [-3.141, 3.215, -11.27], [-0.046, 3.208, -11.262], [-12.597, 5.087, -11.219], [-3.186, 5.092, -11.203], [-7.88, 2.555, -10.613], [-7.88, 0.591, -10.498], [-4.766, 2.538, -10.476], [-11.009, 2.534, -10.456], [-10.998, 0.585, -10.394], [-4.792, 0.587, -10.393], [-1.596, 0.58, -10.331], [-1.598, 2.525, -10.347], [-7.875, 3.208, -8.743], [-7.873, 5.112, -8.677], [-4.745, 3.208, -8.645], [-11.01, 3.207, -8.634], [-4.762, 5.104, -8.601], [-11.0, 5.102, -8.598], [-1.588, 5.097, -8.545], [-1.586, 3.208, -8.554], [-9.424, 0.583, -7.721], [-6.329, 0.585, -7.715], [-3.181, 0.58, -7.692], [-12.575, 0.58, -7.689], [-9.42, 2.547, -7.752], [-6.327, 2.548, -7.754], [-3.184, 2.542, -7.704], [-12.572, 2.54, -7.7], [-6.3, 0.009, -5.905], [-6.297, 3.208, -5.924], [-3.153, 0.006, -5.886], [-3.152, 3.212, -5.893], [-12.578, 0.006, -5.884], [-12.578, 3.212, -5.89], [-9.43, 0.01, -5.907], [-9.431, 3.208, -5.923], [-7.864, 2.55, -4.994], [-7.864, 0.584, -4.994], [-4.718, 2.55, -4.994], [-4.718, 0.584, -4.994], [-1.573, 2.55, -4.994], [-1.573, 0.584, -4.994], [-11.009, 2.55, -4.994], [-11.009, 0.584, -4.994], [-4.718, 0.012, -3.178], [-4.718, 3.217, -3.178], [-1.573, 0.012, -3.178], [-1.573, 3.217, -3.178], [-11.009, 0.012, -3.178], [-11.009, 3.217, -3.178], [-7.864, 0.012, -3.178], [-7.864, 3.217, -3.178], [-6.291, 2.55, -2.27], [-6.291, 0.584, -2.27], [-3.145, 2.55, -2.27], [-3.145, 0.584, -2.27], [-12.582, 2.55, -2.27], [-12.582, 0.584, -2.27], [-9.436, 2.55, -2.27], [-9.436, 0.584, -2.27], [-3.145, 0.012, -0.454], [-3.145, 3.217, -0.454], [-12.582, 0.012, -0.454], [-12.582, 3.217, -0.454], [-9.436, 0.012, -0.454], [-9.436, 3.217, -0.454], [-6.291, 0.012, -0.454], [-6.291, 3.217, -0.454], [-4.718, 2.55, 0.454], [-4.718, 0.584, 0.454], [-1.573, 2.55, 0.454], [-1.573, 0.584, 0.454], [-11.009, 2.55, 0.454], [-11.009, 0.584, 0.454], [-7.864, 2.55, 0.454], [-7.864, 0.584, 0.454], [-1.573, 0.012, 2.27], [-1.573, 3.217, 2.27], [-11.009, 0.012, 2.27], [-11.009, 3.217, 2.27], [-7.864, 0.012, 2.27], [-7.864, 3.217, 2.27], [-4.718, 0.012, 2.27], [-4.718, 3.217, 2.27], [-3.145, 2.55, 3.178], [-3.145, 0.584, 3.178], [-12.582, 2.55, 3.178], [-12.582, 0.584, 3.178], [-9.436, 2.55, 3.178], [-9.436, 0.584, 3.178], [-6.291, 2.55, 3.178], [-6.291, 0.584, 3.178], [-12.582, 0.012, 4.994], [-12.582, 3.217, 4.994], [-9.436, 0.012, 4.994], [-9.436, 3.217, 4.994], [-6.291, 0.012, 4.994], [-6.291, 3.217, 4.994], [-3.145, 0.012, 4.994], [-3.145, 3.217, 4.994], [-1.574, 2.554, 5.918], [-1.573, 0.587, 5.914], [-11.007, 2.554, 5.917], [-11.008, 0.587, 5.914], [-7.865, 2.547, 5.894], [-7.869, 0.59, 5.875], [-4.716, 2.547, 5.894], [-4.712, 0.589, 5.876], [-4.708, 5.103, 7.68], [-7.871, 5.103, 7.679], [-1.579, 5.113, 7.745], [-11.001, 5.113, 7.744], [-4.713, 3.213, 7.696], [-7.866, 3.213, 7.696], [-1.579, 3.214, 7.742], [-11.001, 3.214, 7.742], [-6.29, 0.588, 8.516], [-6.29, 2.536, 8.598], [0.001, 2.556, 8.646], [-3.167, 0.587, 8.634], [-9.412, 0.587, 8.633], [0.001, 0.593, 8.653], [-3.169, 2.55, 8.647], [-9.41, 2.55, 8.647], [-6.29, 5.09, 10.292], [-6.289, 3.228, 10.379], [0.002, 5.129, 10.478], [-3.264, 5.114, 10.463], [-9.313, 5.114, 10.461], [0.002, 3.238, 10.466], [-9.372, 3.229, 10.458], [-3.205, 3.229, 10.458], [-10.942, 0.619, 11.29], [-1.634, 0.619, 11.292], [-7.726, 0.617, 11.298], [-4.852, 0.617, 11.297], [-10.981, 2.659, 11.393], [-1.597, 2.66, 11.395], [-7.81, 2.586, 11.464], [-4.768, 2.586, 11.462], [-6.282, 0.566, 13.08], [-1.975, 0.569, 13.254], [-10.589, 0.57, 13.25], [-6.282, 3.126, 13.348], [-2.044, 3.146, 13.576], [-10.519, 3.146, 13.572], [-4.144, 1.86, 13.929], [-8.417, 1.861, 13.929], [-4.156, 4.418, 13.928], [-8.406, 4.419, 13.927], [0.01, 1.837, 14.101], [0.01, 4.452, 14.124], [-6.278, 4.444, 15.36], [-6.278, 1.837, 15.367], [-2.076, 1.853, 15.552], [-10.48, 1.853, 15.546], [-2.075, 4.432, 15.555], [-10.481, 4.433, 15.55], [-4.184, 0.597, 16.07], [-8.372, 0.598, 16.07], [0.012, 0.602, 16.243], [-4.182, 3.146, 16.14], [-8.373, 3.147, 16.141], [0.013, 3.144, 16.295], [-10.462, 0.6, 17.666], [-2.091, 0.599, 17.674], [-6.278, 0.597, 17.529], [-10.444, 3.146, 17.687], [-2.109, 3.145, 17.695], [-6.278, 3.143, 17.548], [-8.359, 1.863, 18.328], [0.014, 1.864, 18.446], [-4.194, 1.861, 18.324], [-8.358, 4.426, 18.327], [0.015, 4.426, 18.444], [-4.196, 4.426, 18.322], [-10.467, 4.407, 19.842], [-2.08, 4.407, 19.856], [-6.275, 4.408, 19.744], [-10.469, 1.882, 19.84], [-2.078, 1.878, 19.855], [-6.275, 1.87, 19.744], [-8.379, 0.591, 20.493], [0.015, 0.595, 20.632], [-4.167, 0.587, 20.487], [-8.36, 3.142, 20.534], [0.015, 3.148, 20.645], [-4.184, 3.141, 20.52]]}}, {"contact_face": "(101)", "contact_strains_percent": [3.2, 2.5], "area_angstrom2": 32.1, "formula": "Al18Ga20Mo10N38Ni26", "electron_barrier_eV": 1.95, "hole_barrier_eV": 2.23, "interface_energy_J_per_m2": 2.0, "rough_electron_barrier_at_the_opposite_face_eV": 1.53, "k_mesh": [6, 4, 1], "largest_force_eV_per_angstrom": 0.101, "relaxation_settled": true, "thickest_mixed_layer_angstrom": 0.0, "contact_atoms": 36, "contact_atoms_over_3.6_angstrom_from_the_semiconductors": 25, "structure_from_the_learned_potential": {"lattice_angstrom": [[0.0, 5.098, 0.0], [-6.291, 0.0, 0.0], [-0.589, 2.398, 40.064]], "species": ["Ni", "Mo", "Ni", "Ni", "Ni", "Ni", "Mo", "Ni", "Ni", "Mo", "Ga", "N", "N", "Ga", "N", "Al", "Al", "N", "Ga", "N", "N", "Ga", "N", "Al", "Al", "N", "N", "N", "Ga", "Ga", "Al", "N", "Al", "N", "Ga", "N", "Ga", "N", "Al", "N", "Al", "N", "Ga", "N", "Ga", "N", "Al", "N", "Al", "N", "Ga", "N", "Ga", "N", "Al", "N", "Al", "N", "Ga", "N", "Ga", "N", "Al", "N", "Al", "N", "Ga", "N", "Ga", "N", "Al", "Al", "N", "N", "N", "Ga", "N", "Ga", "Al", "Al", "N", "N", "N", "N", "Ga", "Ga", "Mo", "Mo", "Ni", "Ni", "Ni", "Ni", "Ni", "Ni", "Mo", "Ni", "Ni", "Mo", "Ni", "Ni", "Ni", "Ni", "Mo", "Ni", "Ni", "Mo", "Ni", "Ni", "Ni", "Ni", "Mo", "Ni"], "cartesian_positions_angstrom": [[-4.732, 3.198, -17.586], [-4.703, 0.666, -17.415], [-2.598, 4.535, -16.56], [-2.662, 1.896, -16.527], [-0.082, 4.505, -16.039], [-0.012, 1.954, -16.004], [-4.315, 3.427, -15.224], [-1.706, 3.192, -14.784], [-4.745, 0.584, -14.367], [-1.589, 0.578, -14.241], [-6.135, 2.745, -13.324], [-0.071, 0.634, -13.135], [-3.141, 0.578, -13.11], [-3.246, 2.604, -13.087], [-6.277, 3.213, -11.417], [-6.291, 5.1, -11.331], [-3.154, 5.086, -11.302], [-3.15, 3.204, -11.299], [-1.545, 2.534, -10.457], [-1.57, 0.573, -10.439], [-4.729, 0.576, -10.437], [-4.741, 2.534, -10.428], [-1.564, 3.204, -8.645], [-1.57, 5.1, -8.612], [-4.722, 5.1, -8.607], [-4.726, 3.206, -8.63], [-3.146, 0.578, -7.722], [-0.002, 0.579, -7.715], [-3.142, 2.544, -7.723], [-0.003, 2.543, -7.706], [-6.291, 0.008, -5.892], [-6.292, 3.212, -5.905], [-3.145, 0.008, -5.896], [-3.145, 3.21, -5.914], [-1.573, 2.55, -4.994], [-1.573, 0.584, -4.994], [-4.718, 2.55, -4.994], [-4.718, 0.584, -4.994], [-4.718, 0.012, -3.178], [-4.718, 3.217, -3.178], [-1.573, 0.012, -3.178], [-1.573, 3.217, -3.178], [-6.291, 2.55, -2.27], [-6.291, 0.584, -2.27], [-3.145, 2.55, -2.27], [-3.145, 0.584, -2.27], [-3.145, 0.012, -0.454], [-3.145, 3.217, -0.454], [-6.291, 0.012, -0.454], [-6.291, 3.217, -0.454], [-4.718, 2.55, 0.454], [-4.718, 0.584, 0.454], [-1.573, 2.55, 0.454], [-1.573, 0.584, 0.454], [-1.573, 0.012, 2.27], [-1.573, 3.217, 2.27], [-4.718, 0.012, 2.27], [-4.718, 3.217, 2.27], [-3.145, 2.55, 3.178], [-3.145, 0.584, 3.178], [-6.291, 2.55, 3.178], [-6.291, 0.584, 3.178], [-6.291, 0.012, 4.994], [-6.291, 3.217, 4.994], [-3.145, 0.012, 4.994], [-3.145, 3.217, 4.994], [-1.571, 2.552, 5.893], [-1.572, 0.589, 5.901], [-4.72, 2.554, 5.901], [-4.72, 0.588, 5.907], [-1.568, 5.11, 7.701], [-4.721, 5.11, 7.71], [-1.567, 3.218, 7.718], [-4.725, 3.215, 7.734], [-3.14, 0.588, 8.608], [-3.137, 2.548, 8.611], [-0.004, 0.587, 8.634], [-0.01, 2.551, 8.634], [-3.125, 5.108, 10.395], [-0.01, 5.117, 10.433], [-3.126, 3.227, 10.421], [-0.025, 3.23, 10.473], [-4.708, 0.614, 11.262], [-1.572, 0.616, 11.322], [-4.719, 2.653, 11.369], [-1.591, 2.662, 11.498], [-4.382, 0.489, 13.21], [-1.927, 0.433, 13.289], [-4.15, 3.072, 13.567], [-1.74, 3.038, 13.861], [-6.019, 1.795, 14.586], [-6.025, 4.303, 14.591], [-3.295, 1.721, 15.275], [-3.292, 4.342, 15.306], [-1.24, 0.51, 16.12], [-1.274, 3.053, 16.24], [-4.979, 0.495, 16.588], [-5.035, 3.043, 16.641], [-2.935, 1.782, 17.645], [-2.932, 4.326, 17.658], [-0.341, 1.772, 18.151], [-0.34, 4.33, 18.147], [-4.563, 0.503, 19.084], [-4.577, 3.05, 19.112], [-1.996, 0.505, 19.602], [-2.012, 3.054, 19.64], [-6.216, 1.79, 20.582], [-6.218, 4.308, 20.571], [-3.656, 1.784, 21.096], [-3.659, 4.317, 21.1], [-1.589, 0.488, 22.05], [-1.57, 3.068, 22.066]]}, "structure_relaxed_in_r2scan": {"lattice_angstrom": [[0.0, 5.098, 0.0], [-6.291, 0.0, 0.0], [-0.588, 2.397, 40.05]], "species": ["Ni", "Mo", "Ni", "Ni", "Ni", "Ni", "Mo", "Ni", "Ni", "Mo", "Ga", "N", "N", "Ga", "N", "Al", "Al", "N", "Ga", "N", "N", "Ga", "N", "Al", "Al", "N", "N", "N", "Ga", "Ga", "Al", "N", "Al", "N", "Ga", "N", "Ga", "N", "Al", "N", "Al", "N", "Ga", "N", "Ga", "N", "Al", "N", "Al", "N", "Ga", "N", "Ga", "N", "Al", "N", "Al", "N", "Ga", "N", "Ga", "N", "Al", "N", "Al", "N", "Ga", "N", "Ga", "N", "Al", "Al", "N", "N", "N", "Ga", "N", "Ga", "Al", "Al", "N", "N", "N", "N", "Ga", "Ga", "Mo", "Mo", "Ni", "Ni", "Ni", "Ni", "Ni", "Ni", "Mo", "Ni", "Ni", "Mo", "Ni", "Ni", "Ni", "Ni", "Mo", "Ni", "Ni", "Mo", "Ni", "Ni", "Ni", "Ni", "Mo", "Ni"], "cartesian_positions_angstrom": [[-4.729, 3.194, -17.612], [-4.698, 0.668, -17.403], [-2.576, 4.596, -16.544], [-2.634, 1.915, -16.538], [-0.054, 4.515, -16.003], [0.009, 1.965, -15.98], [-4.272, 3.417, -15.28], [-1.719, 3.216, -14.756], [-4.716, 0.549, -14.329], [-1.592, 0.622, -14.226], [-6.133, 2.738, -13.346], [-0.069, 0.648, -13.111], [-3.16, 0.597, -13.082], [-3.26, 2.614, -13.102], [-6.275, 3.217, -11.423], [-6.296, 5.104, -11.333], [-3.158, 5.092, -11.3], [-3.155, 3.21, -11.301], [-1.547, 2.538, -10.475], [-1.574, 0.58, -10.43], [-4.734, 0.584, -10.424], [-4.744, 2.54, -10.436], [-1.564, 3.205, -8.649], [-1.572, 5.1, -8.616], [-4.726, 5.102, -8.609], [-4.728, 3.208, -8.626], [-3.147, 0.58, -7.718], [-0.004, 0.582, -7.71], [-3.142, 2.544, -7.73], [-0.005, 2.543, -7.712], [-6.292, 0.008, -5.894], [-6.292, 3.212, -5.904], [-3.145, 0.008, -5.899], [-3.144, 3.21, -5.914], [-1.573, 2.55, -4.994], [-1.573, 0.584, -4.994], [-4.718, 2.55, -4.994], [-4.718, 0.584, -4.994], [-4.718, 0.012, -3.178], [-4.718, 3.217, -3.178], [-1.573, 0.012, -3.178], [-1.573, 3.217, -3.178], [-6.291, 2.55, -2.27], [-6.291, 0.584, -2.27], [-3.145, 2.55, -2.27], [-3.145, 0.584, -2.27], [-3.145, 0.012, -0.454], [-3.145, 3.217, -0.454], [-6.291, 0.012, -0.454], [-6.291, 3.217, -0.454], [-4.718, 2.55, 0.454], [-4.718, 0.584, 0.454], [-1.573, 2.55, 0.454], [-1.573, 0.584, 0.454], [-1.573, 0.012, 2.27], [-1.573, 3.217, 2.27], [-4.718, 0.012, 2.27], [-4.718, 3.217, 2.27], [-3.145, 2.55, 3.178], [-3.145, 0.584, 3.178], [-6.291, 2.55, 3.178], [-6.291, 0.584, 3.178], [-6.291, 0.012, 4.994], [-6.291, 3.217, 4.994], [-3.145, 0.012, 4.994], [-3.145, 3.217, 4.994], [-1.569, 2.55, 5.899], [-1.57, 0.589, 5.895], [-4.721, 2.552, 5.907], [-4.72, 0.588, 5.901], [-1.562, 5.107, 7.702], [-4.721, 5.108, 7.711], [-1.558, 3.214, 7.714], [-4.723, 3.212, 7.731], [-3.136, 0.59, 8.586], [-3.131, 2.547, 8.614], [-0.0, 0.586, 8.633], [-0.005, 2.55, 8.655], [-3.128, 5.107, 10.376], [-0.0, 5.116, 10.45], [-3.113, 3.229, 10.408], [-0.014, 3.228, 10.483], [-4.689, 0.618, 11.252], [-1.584, 0.614, 11.311], [-4.696, 2.65, 11.385], [-1.587, 2.672, 11.515], [-4.361, 0.495, 13.222], [-1.941, 0.413, 13.27], [-4.2, 3.079, 13.586], [-1.796, 3.049, 13.861], [-6.041, 1.797, 14.614], [-6.05, 4.336, 14.619], [-3.331, 1.734, 15.298], [-3.338, 4.365, 15.326], [-1.287, 0.531, 16.161], [-1.297, 3.074, 16.241], [-5.031, 0.51, 16.572], [-5.042, 3.059, 16.674], [-2.964, 1.814, 17.668], [-2.964, 4.329, 17.677], [-0.352, 1.786, 18.151], [-0.352, 4.353, 18.147], [-4.574, 0.517, 19.082], [-4.587, 3.063, 19.144], [-2.008, 0.522, 19.581], [-2.014, 3.067, 19.646], [-6.222, 1.811, 20.589], [-6.228, 4.311, 20.57], [-3.63, 1.785, 21.096], [-3.633, 4.342, 21.088], [-1.577, 0.512, 22.043], [-1.538, 3.09, 22.093]]}}, {"contact_face": "(100)", "contact_strains_percent": [2.5, -5.2], "area_angstrom2": 64.1, "formula": "Al36Ga40Mo21N76Ni63", "electron_barrier_eV": 1.97, "hole_barrier_eV": 2.21, "interface_energy_J_per_m2": 1.83, "rough_electron_barrier_at_the_opposite_face_eV": 1.36, "k_mesh": [6, 2, 1], "largest_force_eV_per_angstrom": 0.099, "relaxation_settled": true, "thickest_mixed_layer_angstrom": 0.0, "contact_atoms": 84, "contact_atoms_over_3.6_angstrom_from_the_semiconductors": 60, "structure_from_the_learned_potential": {"lattice_angstrom": [[0.0, 5.098, 0.0], [-12.582, 0.0, 0.0], [3.666, 0.057, 41.136]], "species": ["Mo", "Ni", "Mo", "Ni", "Ni", "Ni", "Mo", "Ni", "Ni", "Ni", "Ni", "Ni", "Ni", "Ni", "Ni", "Ni", "Ni", "Ni", "Ni", "Ni", "Ni", "Mo", "Mo", "Mo", "N", "N", "Ga", "Ga", "Ga", "Ga", "N", "N", "Al", "Al", "N", "N", "N", "N", "Al", "Al", "N", "N", "Ga", "Ga", "N", "Ga", "N", "Ga", "Al", "N", "N", "N", "Al", "Al", "N", "Al", "N", "N", "N", "N", "Ga", "Ga", "Ga", "Ga", "Al", "N", "Al", "N", "Al", "N", "Al", "N", "Ga", "N", "Ga", "N", "Ga", "N", "Ga", "N", "Al", "N", "Al", "N", "Al", "N", "Al", "N", "Ga", "N", "Ga", "N", "Ga", "N", "Ga", "N", "Al", "N", "Al", "N", "Al", "N", "Al", "N", "Ga", "N", "Ga", "N", "Ga", "N", "Ga", "N", "Al", "N", "Al", "N", "Al", "N", "Al", "N", "Ga", "N", "Ga", "N", "Ga", "N", "Ga", "N", "Al", "N", "Al", "N", "Al", "N", "Al", "N", "Ga", "N", "Ga", "N", "Ga", "N", "Ga", "N", "Al", "Al", "Al", "N", "Al", "N", "N", "N", "N", "Ga", "Ga", "N", "N", "Ga", "Ga", "N", "Al", "N", "N", "Al", "Al", "N", "Al", "N", "N", "N", "N", "N", "Ga", "Ga", "Ga", "Ga", "Mo", "Mo", "Mo", "Ni", "Ni", "Ni", "Ni", "Ni", "Ni", "Ni", "Ni", "Ni", "Ni", "Ni", "Ni", "Ni", "Ni", "Ni", "Ni", "Ni", "Mo", "Ni", "Mo", "Mo", "Ni", "Ni", "Ni", "Ni", "Ni", "Ni", "Mo", "Mo", "Mo", "Ni", "Ni", "Ni", "Ni", "Ni", "Ni", "Ni", "Ni", "Ni", "Ni", "Ni", "Ni", "Mo", "Mo", "Mo", "Ni", "Ni", "Ni", "Ni", "Ni", "Ni", "Mo", "Mo", "Mo", "Ni", "Ni", "Ni"], "cartesian_positions_angstrom": [[-11.643, 2.979, -17.203], [-9.557, 4.282, -17.163], [-7.414, 2.987, -17.092], [-1.172, 4.289, -17.173], [-7.412, 0.407, -17.112], [-1.161, 1.658, -17.157], [-3.229, 2.985, -17.091], [-9.54, 1.66, -17.136], [-3.227, 0.408, -17.081], [-11.625, 0.422, -17.098], [-5.324, 1.652, -16.987], [-5.333, 4.294, -16.973], [-0.609, 3.005, -15.256], [-8.948, 3.015, -15.237], [-6.928, 1.653, -15.068], [-11.04, 1.747, -15.107], [-2.584, 1.631, -15.08], [-4.734, 2.984, -15.024], [-11.051, 4.186, -15.054], [-6.877, 4.261, -14.897], [-2.61, 4.287, -14.896], [-9.001, 0.388, -14.74], [-0.495, 0.402, -14.73], [-4.761, 0.429, -14.56], [-3.235, 0.49, -13.313], [-6.211, 0.52, -13.266], [-3.266, 2.729, -13.2], [-6.156, 2.705, -13.175], [-12.444, 2.66, -13.167], [-9.57, 2.637, -13.128], [-9.339, 0.602, -12.977], [-0.128, 0.618, -12.978], [-3.132, 5.116, -11.427], [-6.304, 5.112, -11.404], [-3.138, 3.21, -11.39], [-6.301, 3.21, -11.373], [-12.558, 3.204, -11.35], [-9.455, 3.199, -11.325], [-12.582, 5.084, -11.241], [-9.434, 5.08, -11.234], [-4.714, 0.578, -10.517], [-1.604, 0.569, -10.444], [-1.574, 2.523, -10.456], [-4.715, 2.534, -10.448], [-7.836, 0.568, -10.434], [-7.86, 2.52, -10.436], [-11.01, 0.567, -10.388], [-11.013, 2.516, -10.384], [-4.715, 5.103, -8.651], [-4.717, 3.208, -8.66], [-1.574, 3.203, -8.657], [-7.862, 3.203, -8.643], [-1.592, 5.096, -8.61], [-7.845, 5.095, -8.602], [-11.011, 3.204, -8.605], [-11.01, 5.092, -8.565], [-3.159, 0.58, -7.732], [-6.275, 0.58, -7.731], [-0.016, 0.575, -7.716], [-9.424, 0.574, -7.713], [-3.148, 2.544, -7.72], [-6.285, 2.544, -7.717], [-0.013, 2.538, -7.704], [-9.427, 2.538, -7.701], [-6.286, 0.009, -5.896], [-6.29, 3.212, -5.916], [-3.148, 0.009, -5.897], [-3.146, 3.211, -5.918], [-12.585, 0.006, -5.886], [-12.584, 3.211, -5.908], [-9.432, 0.006, -5.884], [-9.435, 3.212, -5.906], [-7.864, 2.55, -4.994], [-7.864, 0.584, -4.994], [-4.718, 2.55, -4.994], [-4.718, 0.584, -4.994], [-1.573, 2.55, -4.994], [-1.573, 0.584, -4.994], [-11.009, 2.55, -4.994], [-11.009, 0.584, -4.994], [-4.718, 0.012, -3.178], [-4.718, 3.217, -3.178], [-1.573, 0.012, -3.178], [-1.573, 3.217, -3.178], [-11.009, 0.012, -3.178], [-11.009, 3.217, -3.178], [-7.864, 0.012, -3.178], [-7.864, 3.217, -3.178], [-6.291, 2.55, -2.27], [-6.291, 0.584, -2.27], [-3.145, 2.55, -2.27], [-3.145, 0.584, -2.27], [-12.582, 2.55, -2.27], [-12.582, 0.584, -2.27], [-9.436, 2.55, -2.27], [-9.436, 0.584, -2.27], [-3.145, 0.012, -0.454], [-3.145, 3.217, -0.454], [-12.582, 0.012, -0.454], [-12.582, 3.217, -0.454], [-9.436, 0.012, -0.454], [-9.436, 3.217, -0.454], [-6.291, 0.012, -0.454], [-6.291, 3.217, -0.454], [-4.718, 2.55, 0.454], [-4.718, 0.584, 0.454], [-1.573, 2.55, 0.454], [-1.573, 0.584, 0.454], [-11.009, 2.55, 0.454], [-11.009, 0.584, 0.454], [-7.864, 2.55, 0.454], [-7.864, 0.584, 0.454], [-1.573, 0.012, 2.27], [-1.573, 3.217, 2.27], [-11.009, 0.012, 2.27], [-11.009, 3.217, 2.27], [-7.864, 0.012, 2.27], [-7.864, 3.217, 2.27], [-4.718, 0.012, 2.27], [-4.718, 3.217, 2.27], [-3.145, 2.55, 3.178], [-3.145, 0.584, 3.178], [-12.582, 2.55, 3.178], [-12.582, 0.584, 3.178], [-9.436, 2.55, 3.178], [-9.436, 0.584, 3.178], [-6.291, 2.55, 3.178], [-6.291, 0.584, 3.178], [-12.582, 0.012, 4.994], [-12.582, 3.217, 4.994], [-9.436, 0.012, 4.994], [-9.436, 3.217, 4.994], [-6.291, 0.012, 4.994], [-6.291, 3.217, 4.994], [-3.145, 0.012, 4.994], [-3.145, 3.217, 4.994], [-1.573, 2.554, 5.904], [-1.572, 0.587, 5.922], [-11.011, 2.549, 5.882], [-11.011, 0.589, 5.894], [-7.861, 2.55, 5.883], [-7.862, 0.589, 5.894], [-4.717, 2.554, 5.905], [-4.719, 0.587, 5.922], [-7.857, 5.104, 7.686], [-11.015, 5.104, 7.687], [-1.568, 5.112, 7.737], [-11.014, 3.215, 7.701], [-4.721, 5.112, 7.737], [-7.858, 3.215, 7.704], [-1.573, 3.216, 7.736], [-4.718, 3.216, 7.738], [-9.436, 0.587, 8.573], [-9.436, 2.541, 8.568], [-12.574, 2.548, 8.616], [-12.556, 0.586, 8.648], [-6.317, 0.586, 8.646], [-3.144, 2.556, 8.638], [-6.298, 2.55, 8.623], [-3.144, 0.59, 8.669], [-9.434, 5.099, 10.343], [-9.439, 3.228, 10.37], [-12.555, 3.226, 10.431], [-6.381, 5.111, 10.449], [-12.492, 5.11, 10.455], [-6.317, 3.227, 10.445], [-3.14, 5.122, 10.476], [-3.142, 3.23, 10.475], [-4.784, 0.605, 11.317], [-1.506, 0.605, 11.327], [-10.903, 0.599, 11.388], [-7.966, 0.597, 11.391], [-10.973, 2.632, 11.378], [-7.908, 2.635, 11.389], [-1.549, 2.646, 11.419], [-4.727, 2.652, 11.42], [-9.437, 0.49, 13.169], [-5.153, 0.473, 13.28], [-1.134, 0.463, 13.304], [-11.553, 4.306, 13.428], [-7.339, 4.315, 13.426], [-9.435, 3.027, 13.467], [-11.578, 1.731, 13.53], [-7.313, 1.725, 13.528], [-3.157, 4.276, 13.627], [-3.154, 1.795, 13.638], [-5.265, 3.049, 13.669], [-1.093, 3.051, 13.685], [-10.051, 4.353, 15.46], [-10.046, 1.713, 15.48], [-5.883, 4.344, 15.589], [-7.96, 0.472, 15.534], [-3.773, 0.481, 15.616], [-12.143, 0.473, 15.589], [-5.875, 1.717, 15.594], [-1.668, 1.713, 15.631], [-7.96, 3.04, 15.533], [-1.676, 4.342, 15.641], [-12.139, 3.044, 15.573], [-3.78, 3.033, 15.699], [-11.422, 4.299, 17.676], [-3.035, 4.305, 17.75], [-7.241, 4.299, 17.666], [-11.423, 1.766, 17.674], [-3.033, 1.756, 17.747], [-7.242, 1.764, 17.664], [-9.321, 0.483, 17.619], [-0.914, 0.483, 17.73], [-5.125, 0.482, 17.697], [-9.359, 3.032, 17.621], [-0.963, 3.03, 17.708], [-5.167, 3.03, 17.736], [-10.064, 4.316, 19.764], [-1.668, 4.312, 19.851], [-5.871, 4.314, 19.801], [-10.065, 1.744, 19.765], [-1.67, 1.747, 19.852], [-5.873, 1.746, 19.801], [-12.138, 0.483, 19.833], [-3.747, 0.482, 19.826], [-7.949, 0.482, 19.754], [-12.176, 3.031, 19.809], [-3.786, 3.031, 19.852], [-7.989, 3.031, 19.759], [-11.438, 4.3, 21.901], [-3.029, 4.301, 21.953], [-7.241, 4.309, 21.871], [-11.437, 1.766, 21.911], [-3.031, 1.764, 21.958], [-7.238, 1.755, 21.877], [-9.317, 0.484, 21.89], [-0.931, 0.483, 21.991], [-5.114, 0.484, 21.917], [-9.36, 3.03, 21.866], [-0.966, 3.03, 21.974], [-5.161, 3.029, 21.932]]}, "structure_relaxed_in_r2scan": {"lattice_angstrom": [[0.0, 5.098, 0.0], [-12.582, 0.0, 0.0], [3.666, 0.061, 41.179]], "species": ["Mo", "Ni", "Mo", "Ni", "Ni", "Ni", "Mo", "Ni", "Ni", "Ni", "Ni", "Ni", "Ni", "Ni", "Ni", "Ni", "Ni", "Ni", "Ni", "Ni", "Ni", "Mo", "Mo", "Mo", "N", "N", "Ga", "Ga", "Ga", "Ga", "N", "N", "Al", "Al", "N", "N", "N", "N", "Al", "Al", "N", "N", "Ga", "Ga", "N", "Ga", "N", "Ga", "Al", "N", "N", "N", "Al", "Al", "N", "Al", "N", "N", "N", "N", "Ga", "Ga", "Ga", "Ga", "Al", "N", "Al", "N", "Al", "N", "Al", "N", "Ga", "N", "Ga", "N", "Ga", "N", "Ga", "N", "Al", "N", "Al", "N", "Al", "N", "Al", "N", "Ga", "N", "Ga", "N", "Ga", "N", "Ga", "N", "Al", "N", "Al", "N", "Al", "N", "Al", "N", "Ga", "N", "Ga", "N", "Ga", "N", "Ga", "N", "Al", "N", "Al", "N", "Al", "N", "Al", "N", "Ga", "N", "Ga", "N", "Ga", "N", "Ga", "N", "Al", "N", "Al", "N", "Al", "N", "Al", "N", "Ga", "N", "Ga", "N", "Ga", "N", "Ga", "N", "Al", "Al", "Al", "N", "Al", "N", "N", "N", "N", "Ga", "Ga", "N", "N", "Ga", "Ga", "N", "Al", "N", "N", "Al", "Al", "N", "Al", "N", "N", "N", "N", "N", "Ga", "Ga", "Ga", "Ga", "Mo", "Mo", "Mo", "Ni", "Ni", "Ni", "Ni", "Ni", "Ni", "Ni", "Ni", "Ni", "Ni", "Ni", "Ni", "Ni", "Ni", "Ni", "Ni", "Ni", "Mo", "Ni", "Mo", "Mo", "Ni", "Ni", "Ni", "Ni", "Ni", "Ni", "Mo", "Mo", "Mo", "Ni", "Ni", "Ni", "Ni", "Ni", "Ni", "Ni", "Ni", "Ni", "Ni", "Ni", "Ni", "Mo", "Mo", "Mo", "Ni", "Ni", "Ni", "Ni", "Ni", "Ni", "Mo", "Mo", "Mo", "Ni", "Ni", "Ni"], "cartesian_positions_angstrom": [[-11.662, 2.979, -17.224], [-9.563, 4.291, -17.166], [-7.417, 2.991, -17.13], [-1.171, 4.31, -17.184], [-7.409, 0.399, -17.102], [-1.154, 1.647, -17.163], [-3.235, 2.99, -17.119], [-9.53, 1.662, -17.12], [-3.223, 0.399, -17.066], [-11.627, 0.431, -17.044], [-5.324, 1.649, -16.982], [-5.339, 4.295, -16.982], [-0.631, 3.02, -15.262], [-8.926, 3.05, -15.229], [-6.935, 1.659, -15.086], [-11.022, 1.771, -15.086], [-2.577, 1.637, -15.114], [-4.727, 3.014, -15.026], [-11.041, 4.173, -15.057], [-6.866, 4.269, -14.887], [-2.621, 4.297, -14.903], [-9.006, 0.373, -14.74], [-0.495, 0.388, -14.732], [-4.755, 0.453, -14.565], [-3.266, 0.593, -13.24], [-6.203, 0.598, -13.217], [-3.268, 2.681, -13.209], [-6.159, 2.675, -13.187], [-12.473, 2.662, -13.187], [-9.55, 2.639, -13.135], [-9.332, 0.651, -12.956], [-0.097, 0.662, -12.967], [-3.141, 5.128, -11.43], [-6.303, 5.127, -11.413], [-3.143, 3.226, -11.382], [-6.297, 3.226, -11.366], [-12.561, 3.223, -11.346], [-9.45, 3.22, -11.312], [-12.583, 5.107, -11.267], [-9.433, 5.103, -11.254], [-4.718, 0.591, -10.482], [-1.603, 0.586, -10.429], [-1.575, 2.537, -10.475], [-4.716, 2.546, -10.461], [-7.836, 0.584, -10.413], [-7.857, 2.533, -10.451], [-11.012, 0.584, -10.371], [-11.014, 2.532, -10.406], [-4.717, 5.111, -8.656], [-4.717, 3.213, -8.648], [-1.575, 3.208, -8.649], [-7.86, 3.207, -8.632], [-1.591, 5.104, -8.623], [-7.846, 5.102, -8.611], [-11.011, 3.208, -8.6], [-11.011, 5.1, -8.579], [-3.157, 0.585, -7.72], [-6.276, 0.584, -7.717], [-0.016, 0.581, -7.706], [-9.425, 0.581, -7.703], [-3.147, 2.547, -7.73], [-6.284, 2.546, -7.724], [-0.013, 2.543, -7.714], [-9.428, 2.543, -7.712], [-6.286, 0.01, -5.902], [-6.29, 3.211, -5.908], [-3.149, 0.01, -5.904], [-3.145, 3.211, -5.911], [-12.586, 0.008, -5.894], [-12.584, 3.211, -5.901], [-9.433, 0.007, -5.892], [-9.435, 3.211, -5.9], [-7.864, 2.55, -4.994], [-7.864, 0.584, -4.994], [-4.718, 2.55, -4.994], [-4.718, 0.584, -4.994], [-1.573, 2.55, -4.994], [-1.573, 0.584, -4.994], [-11.009, 2.55, -4.994], [-11.009, 0.584, -4.994], [-4.718, 0.012, -3.178], [-4.718, 3.217, -3.178], [-1.573, 0.012, -3.178], [-1.573, 3.217, -3.178], [-11.009, 0.012, -3.178], [-11.009, 3.217, -3.178], [-7.864, 0.012, -3.178], [-7.864, 3.217, -3.178], [-6.291, 2.55, -2.27], [-6.291, 0.584, -2.27], [-3.145, 2.55, -2.27], [-3.145, 0.584, -2.27], [-12.582, 2.55, -2.27], [-12.582, 0.584, -2.27], [-9.436, 2.55, -2.27], [-9.436, 0.584, -2.27], [-3.145, 0.012, -0.454], [-3.145, 3.217, -0.454], [-12.582, 0.012, -0.454], [-12.582, 3.217, -0.454], [-9.436, 0.012, -0.454], [-9.436, 3.217, -0.454], [-6.291, 0.012, -0.454], [-6.291, 3.217, -0.454], [-4.718, 2.55, 0.454], [-4.718, 0.584, 0.454], [-1.573, 2.55, 0.454], [-1.573, 0.584, 0.454], [-11.009, 2.55, 0.454], [-11.009, 0.584, 0.454], [-7.864, 2.55, 0.454], [-7.864, 0.584, 0.454], [-1.573, 0.012, 2.27], [-1.573, 3.217, 2.27], [-11.009, 0.012, 2.27], [-11.009, 3.217, 2.27], [-7.864, 0.012, 2.27], [-7.864, 3.217, 2.27], [-4.718, 0.012, 2.27], [-4.718, 3.217, 2.27], [-3.145, 2.55, 3.178], [-3.145, 0.584, 3.178], [-12.582, 2.55, 3.178], [-12.582, 0.584, 3.178], [-9.436, 2.55, 3.178], [-9.436, 0.584, 3.178], [-6.291, 2.55, 3.178], [-6.291, 0.584, 3.178], [-12.582, 0.012, 4.994], [-12.582, 3.217, 4.994], [-9.436, 0.012, 4.994], [-9.436, 3.217, 4.994], [-6.291, 0.012, 4.994], [-6.291, 3.217, 4.994], [-3.145, 0.012, 4.994], [-3.145, 3.217, 4.994], [-1.573, 2.552, 5.914], [-1.572, 0.587, 5.908], [-11.011, 2.548, 5.893], [-11.012, 0.59, 5.879], [-7.861, 2.549, 5.895], [-7.861, 0.59, 5.88], [-4.718, 2.553, 5.915], [-4.719, 0.587, 5.908], [-7.858, 5.106, 7.687], [-11.017, 5.106, 7.687], [-1.569, 5.112, 7.739], [-11.014, 3.216, 7.694], [-4.721, 5.112, 7.739], [-7.858, 3.216, 7.697], [-1.573, 3.215, 7.73], [-4.719, 3.215, 7.732], [-9.438, 0.593, 8.548], [-9.437, 2.546, 8.589], [-12.571, 2.55, 8.634], [-12.56, 0.589, 8.625], [-6.313, 0.59, 8.622], [-3.145, 2.554, 8.653], [-6.301, 2.551, 8.641], [-3.144, 0.591, 8.646], [-9.438, 5.108, 10.334], [-9.44, 3.238, 10.372], [-12.547, 3.228, 10.432], [-6.388, 5.115, 10.444], [-12.49, 5.113, 10.452], [-6.324, 3.23, 10.443], [-3.139, 5.125, 10.476], [-3.14, 3.231, 10.467], [-4.783, 0.612, 11.277], [-1.506, 0.611, 11.288], [-10.908, 0.613, 11.346], [-7.966, 0.621, 11.324], [-10.969, 2.63, 11.421], [-7.915, 2.631, 11.428], [-1.545, 2.644, 11.435], [-4.728, 2.66, 11.442], [-9.441, 0.492, 13.157], [-5.163, 0.482, 13.238], [-1.136, 0.468, 13.279], [-11.557, 4.299, 13.474], [-7.339, 4.308, 13.487], [-9.431, 3.03, 13.492], [-11.586, 1.748, 13.571], [-7.308, 1.744, 13.58], [-3.163, 4.307, 13.674], [-3.158, 1.8, 13.656], [-5.257, 3.058, 13.669], [-1.109, 3.069, 13.677], [-10.04, 4.363, 15.482], [-10.033, 1.714, 15.506], [-5.866, 4.366, 15.602], [-7.95, 0.477, 15.547], [-3.756, 0.498, 15.635], [-12.125, 0.475, 15.592], [-5.86, 1.72, 15.615], [-1.65, 1.719, 15.641], [-7.955, 3.049, 15.59], [-1.663, 4.352, 15.659], [-12.134, 3.047, 15.625], [-3.787, 3.037, 15.738], [-11.432, 4.298, 17.698], [-3.044, 4.302, 17.769], [-7.248, 4.298, 17.689], [-11.432, 1.774, 17.697], [-3.04, 1.769, 17.767], [-7.251, 1.777, 17.687], [-9.323, 0.486, 17.647], [-0.918, 0.489, 17.75], [-5.126, 0.489, 17.731], [-9.374, 3.037, 17.662], [-0.972, 3.035, 17.738], [-5.184, 3.037, 17.771], [-10.053, 4.337, 19.794], [-1.656, 4.332, 19.878], [-5.861, 4.335, 19.841], [-10.052, 1.734, 19.796], [-1.658, 1.739, 19.88], [-5.862, 1.735, 19.841], [-12.123, 0.489, 19.865], [-3.732, 0.487, 19.858], [-7.934, 0.487, 19.784], [-12.16, 3.034, 19.837], [-3.771, 3.034, 19.872], [-7.972, 3.034, 19.792], [-11.446, 4.301, 21.933], [-3.036, 4.3, 21.982], [-7.251, 4.303, 21.916], [-11.446, 1.778, 21.949], [-3.037, 1.771, 21.991], [-7.244, 1.766, 21.927], [-9.31, 0.49, 21.916], [-0.928, 0.487, 22.029], [-5.112, 0.488, 21.963], [-9.378, 3.036, 21.891], [-0.979, 3.034, 21.99], [-5.17, 3.033, 21.949]]}}], "run_times": ["structure search with the learned potential PET-MAD, 4 runs (112 to 236 atoms): 755 to 1,394 s each on 16 vCPUs (AMD EPYC).", "r²SCAN relaxation in our DFT code, 3 runs (112 to 236 atoms): 274 to 1,375 s each on 16 vCPUs (Intel Xeon).", "r²SCAN single point in our DFT code (225 atoms): 4,343 s on 16 vCPUs (Intel Xeon).", "r²SCAN single point in our DFT code, 2 runs (112 to 236 atoms): 197 to 412 s each on 16 vCPUs (Intel Xeon)."]}